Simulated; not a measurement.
{"formula": "CuIrS2", "space_group": "P2/m", "property": "band gap", "method": {"name": "HSE06, without phonons or spin–orbit coupling, but for the values that name the coupling", "program": "dft", "known_error": "In our tests on nine compounds of Pd, Pt or Ir without moments, none an oxide, fluoride or chloride, HSE06 missed the measured gap by 0.3 eV on average, either way."}, "notes": ["In our tests on eight semiconductors of Ru or Ir, HSE06's gaps were 0.3 eV wider than measured on average, and r²SCAN's were the nearer in six.", "HSE06's band edges were sought on its k-mesh, at points where the ground state's bands lie at or near their edges, and where its own levels pointed to a narrower gap. So a place that symmetry doesn't fix is usually taken from those bands, and is only rough.", "The change that spin–orbit coupling makes to the gap is from HSE06 made self-consistent with it.", "Coordinates of k are in the reciprocal axes of the conventional cell."], "values": {"band_gap_eV": 1.01, "gap_type": "indirect", "valence_top_at": "near k = (0.41, 0.01, 0.3)", "conduction_bottom_at": "zone-boundary point k = (0, 0.5, 0)", "least_direct_gap_eV": 1.23, "least_direct_gap_at": "near k = (0.33, 0.21, 0.17)", "band_gap_with_spin_orbit_eV": 1.06, "least_direct_gap_with_spin_orbit_eV": 1.29}, "structure": {"cell": {"a": 6.173, "b": 3.582, "c": 6.281, "beta": 104.88}, "sites": [["Cu", "2m", 0.4442, 0, 0.1964], ["Ir", "1a", 0, 0, 0], ["Ir", "1f", 0, 0.5, 0.5], ["S", "2m", 0.193, 0, 0.7156], ["S", "2n", 0.2054, 0.5, 0.2269]], "relaxed_in": "r²SCAN", "starting_structure": "a calculated one from the Alexandria database"}, "ground_state": {"method": "r²SCAN", "program": "dft", "energy_above_hull_meV_per_atom": 87, "band_gap_eV": 0.2, "band_gap_with_spin_orbit_eV": 0.26, "magnetic_order": "none"}, "notes_on_the_results": {"notes": ["The coupling changes the ground state's gap by at most a third, and on average narrows its direct gaps by under a third of the least one, so the bands are taken not to be inverted by it."]}, "run_times": {"this_property": ["HSE06 single point with band energies (8 atoms, 120 k-points, bands at 6 k-points): 34 s on 16 vCPUs (Intel Xeon).", "HSE06+SOC single point with band energies (8 atoms, 120 k-points, bands at 3 k-points): 4.0 min on 16 vCPUs (Intel Xeon).", "Together these used 73 vCPU-minutes."]}}